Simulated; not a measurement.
{"material": "NbN on Ge(001)", "family": "metallic compounds on silicon and germanium", "design": {"semiconductor": "Ge", "face": "(001)", "contact": "NbN"}, "name": "NbN on Ge(001)", "semiconductor": "Ge", "semiconductor_face": "(001)", "contact": "NbN", "contact_structure": "rock salt", "contact_space_group": "Fm-3m", "spin": "none, so any magnetic order is left out", "terminating_element": null, "segregated_element": null, "method": "Periodic cells of alternating semiconductor and contact, each with two interfaces and its own orientation of the contact, which takes the strain. The learned potential PET-MAD chose each cell's endings and arrangement. Our DFT code then relaxed all but the semiconductor's middle in r²SCAN (PAW, 480 eV). A barrier joins r²SCAN's Fermi level to the bulk's HSE06 band edges through the electrostatic potential in that middle, with spin–orbit coupling in the valence edge. It and the interface energy are means of the cell's two interfaces. The interface energy is against the bulk semiconductor and a bulk supercell of the strained contact that is free to distort, at the chemical potentials given, which are in the middle of any range that is left free, and against the pure element for any added atoms. That supercell has the area in which the cell was searched, and is at least 8 Å thick. The interface energy with no reservoir has each cell at the potentials that favour it least, of those that the two crystals allow. A relaxation has settled once its forces are under 0.12 eV/Å and the next step promises under 0.03 eV, or once they are under 0.35 eV/Å and two steps have gained under 0.03 eV.", "check_against_measurements": {"summary": "This method failed its comparison with measurements on such contacts. Against published barriers of 12 compound contacts on Si and Ge, half of them sputtered nitrides and most with one reading, it was 0.30 eV off (root mean square). The difference between two contacts was 0.36 eV off, which is worse than the 0.26 eV of predicting none, and had the right sign in only 7 of 18 pairs that differ by 0.2 eV or more. Three of the nitrides, including the worst miss, had an amorphous layer at the interface, which the calculation lacks, but it fails without them too. SiGe and interface energies are unchecked. So these values are this method's, and aren't known to be a real contact's.", "properties": {}}, "known_limit": "In the comparison with measurements, six of the seven contacts on Ge whose electron barriers were calculated under 0.35 eV measure 0.49 to 0.60 eV. So a low calculated electron barrier on Ge, or a high one for holes, is probably not a real contact's.", "notes": ["every interface is clean and at 0 K; the search lets the outer 3 to 4 Å of each crystal mix, which for a reactive metal can take up most or all of the contact, as that may be only 11 Å thick", "the search is short and can miss the lowest arrangement, and the barriers have no image lowering or band bending", "the k-mesh is shifted to leave out the zone's centre, so states at a band's very edge aren't sampled; a negative barrier means that the Fermi level lies in the band, and its size is rough", "VASP supplied the band edges' small steps from the k-mesh to the true extrema, and the spin–orbit shift"], "caution": "Some of these results are doubtful; see the notes after them.", "electron_barrier_eV": 0.67, "hole_barrier_eV": -0.02, "hse06_band_gap_eV": 0.65, "interface_energy_J_per_m2": 1.56, "interface_energy_with_no_reservoir_J_per_m2": 1.94, "values_are": "means over the cells", "cells_without_a_result": 0, "barrier_standard_error_eV": 0.07, "barrier_standard_error_is": "from the 0.14 eV by which such a contact's cells usually scatter", "chemical_potentials_against_the_elements_eV": {"Ge": 0.0, "Nb": -1.11, "N": -1.11}, "cells": [{"contact_face": "(100)", "contact_strains_percent": [1.7, 1.7], "area_angstrom2": 80.5, "formula": "Ge90N47Nb48", "electron_barrier_eV": 0.77, "hole_barrier_eV": -0.11, "interface_energy_J_per_m2": 1.75, "k_mesh": [4, 4, 1], "largest_force_eV_per_angstrom": 0.116, "relaxation_settled": true, "thickest_mixed_layer_angstrom": 0.0, "contact_atoms": 95, "contact_atoms_over_3.6_angstrom_from_the_semiconductors": 65, "structure_from_the_learned_potential": {"lattice_angstrom": [[4.013, 8.027, 0.0], [-8.027, 4.013, 0.0], [1.82, -4.465, 40.002]], "species": ["N", "N", "N", "N", "N", "N", "N", "N", "Nb", "Nb", "Nb", "Nb", "Nb", "Nb", "Nb", "Nb", "Nb", "Nb", "Nb", "Nb", "Nb", "Nb", "N", "Nb", "N", "Nb", "N", "N", "N", "N", "N", "N", "Ge", "Ge", "Ge", "Ge", "Ge", "Ge", "Ge", "Ge", "Ge", "Ge", "Ge", "Ge", "Ge", "Ge", "Ge", "Ge", "Ge", "Ge", "Ge", "Ge", "Ge", "Ge", "Ge", "Ge", "Ge", "Ge", "Ge", "Ge", "Ge", "Ge", "Ge", "Ge", "Ge", "Ge", "Ge", "Ge", "Ge", "Ge", "Ge", "Ge", "Ge", "Ge", "Ge", "Ge", "Ge", "Ge", "Ge", "Ge", "Ge", "Ge", "Ge", "Ge", "Ge", "Ge", "Ge", "Ge", "Ge", "Ge", "Ge", "Ge", "Ge", "Ge", "Ge", "Ge", "Ge", "Ge", "Ge", "Ge", "Ge", "Ge", "Ge", "Ge", "Ge", "Ge", "Ge", "Ge", "Ge", "Ge", "Ge", "Ge", "Ge", "Ge", "Ge", "Ge", "Ge", "Ge", "Ge", "Ge", "Ge", "Ge", "N", "N", "N", "N", "N", "Nb", "N", "N", "Nb", "Nb", "Nb", "Nb", "Nb", "Nb", "Nb", "Nb", "Nb", "Nb", "Nb", "Nb", "Nb", "Nb", "Nb", "N", "N", "N", "N", "N", "N", "N", "N", "Nb", "Nb", "Nb", "Nb", "Nb", "Nb", "Nb", "Nb", "N", "N", "N", "N", "N", "N", "N", "N", "Nb", "Nb", "Nb", "Nb", "Nb", "Nb", "Nb", "Nb", "N", "N", "N", "N", "N", "N", "N", "N"], "cartesian_positions_angstrom": [[-3.467, 8.468, -17.517], [3.278, 7.442, -17.457], [-0.672, 9.573, -17.464], [-2.704, 5.574, -17.484], [-1.516, 2.294, -17.492], [1.247, 3.442, -17.43], [0.469, 6.317, -17.452], [-5.466, 4.447, -17.415], [-1.444, 7.469, -17.571], [-0.774, 4.414, -17.52], [-3.459, 3.444, -17.5], [-7.518, 5.312, -17.53], [-4.708, 6.594, -17.489], [1.259, 8.422, -17.438], [-2.677, 10.591, -17.434], [2.491, 5.325, -17.424], [-2.67, 5.308, -15.474], [-1.602, 2.45, -15.464], [0.355, 6.657, -15.372], [-3.692, 8.445, -15.377], [1.544, 3.536, -15.335], [-0.49, 9.319, -15.36], [-1.667, 7.373, -15.459], [3.545, 7.423, -15.334], [0.439, 1.482, -15.375], [-5.749, 4.332, -15.257], [-3.564, 3.342, -15.306], [-4.66, 6.416, -15.303], [-0.696, 4.513, -15.34], [-2.544, 10.339, -15.255], [1.546, 8.48, -15.246], [2.405, 5.523, -15.21], [0.6, 3.869, -12.813], [-0.759, 8.114, -12.774], [-7.572, 3.959, -12.726], [-3.353, 8.072, -12.722], [-4.894, 4.12, -12.672], [-0.004, 5.976, -11.589], [0.027, 1.987, -11.388], [-4.059, 6.089, -11.401], [-0.132, 10.096, -11.412], [-3.859, 10.006, -11.298], [2.01, 6.054, -10.086], [-2.056, 2.033, -10.06], [-1.99, 5.902, -10.034], [-6.021, 6.101, -9.898], [-1.968, 10.048, -9.784], [1.99, 8.046, -8.615], [-2.003, 3.974, -8.536], [-1.98, 7.936, -8.547], [1.999, 4.108, -8.534], [-5.998, 4.072, -8.465], [-4.0, 8.033, -7.125], [3.986, 8.05, -7.128], [0.017, 8.003, -7.122], [0.001, 4.02, -7.105], [-3.991, 4.023, -7.074], [0.001, 10.018, -5.686], [-4.011, 6.038, -5.675], [-4.011, 10.046, -5.697], [-0.003, 2.012, -5.682], [0.002, 6.017, -5.676], [2.007, 6.02, -4.257], [-2.007, 2.007, -4.257], [-2.007, 6.02, -4.257], [-2.007, 10.033, -4.257], [-6.02, 6.02, -4.257], [2.007, 8.027, -2.838], [-2.007, 4.013, -2.838], [-2.007, 8.027, -2.838], [-6.02, 4.013, -2.838], [-6.02, 8.027, -2.838], [-4.013, 8.027, -1.419], [0.0, 0.0, -1.419], [0.0, 4.013, -1.419], [0.0, 8.027, -1.419], [-4.013, 4.013, -1.419], [-4.013, 10.033, 0.0], [0.0, 2.007, 0.0], [0.0, 6.02, 0.0], [0.0, 10.033, 0.0], [-4.013, 6.02, 0.0], [-2.007, 6.02, 1.419], [-2.007, 10.033, 1.419], [-6.02, 6.02, 1.419], [2.007, 6.02, 1.419], [-2.007, 2.007, 1.419], [-2.007, 8.027, 2.838], [-6.02, 4.013, 2.838], [-6.02, 8.027, 2.838], [2.007, 8.027, 2.838], [-2.007, 4.013, 2.838], [0.0, 4.013, 4.257], [0.0, 8.027, 4.257], [-4.013, 4.013, 4.257], [-4.013, 8.027, 4.257], [0.0, 0.0, 4.257], [0.007, 6.027, 5.686], [-0.013, 10.023, 5.682], [-4.055, 6.033, 5.693], [-4.02, 10.032, 5.672], [0.035, 1.996, 5.696], [-2.033, 6.118, 7.062], [-1.993, 1.897, 7.061], [-2.035, 10.109, 7.109], [2.025, 5.936, 7.119], [-6.021, 6.021, 7.221], [-2.029, 4.005, 8.272], [-2.058, 8.147, 8.548], [2.058, 7.9, 8.559], [-6.066, 4.005, 8.672], [-5.984, 8.03, 8.691], [-0.158, 4.07, 9.811], [-3.9, 3.966, 9.827], [-0.004, 7.99, 9.896], [-3.955, 8.101, 10.225], [-4.055, 11.943, 10.222], [-3.297, 1.965, 11.135], [-0.744, 6.017, 11.178], [-3.334, 5.88, 11.243], [-0.633, 2.133, 11.246], [-3.871, 10.037, 12.122], [-5.872, 6.006, 13.711], [1.197, 4.922, 13.716], [-1.82, 4.034, 13.753], [-4.798, 3.073, 13.757], [0.209, 7.999, 13.807], [-2.689, 2.036, 13.763], [-0.822, 0.889, 13.805], [-2.78, 7.071, 13.831], [0.097, 2.927, 13.8], [-3.898, 5.134, 13.817], [-0.69, 5.976, 13.842], [-1.784, 9.099, 13.812], [-4.819, 7.959, 13.847], [2.123, 6.958, 13.833], [-6.788, 4.002, 13.86], [1.085, 5.108, 15.919], [-1.736, 3.854, 15.93], [-4.974, 2.998, 15.937], [-5.672, 5.999, 15.936], [-3.704, 10.016, 15.905], [-0.917, 1.117, 15.955], [-2.976, 7.001, 15.973], [0.243, 7.853, 15.978], [-4.919, 8.124, 15.902], [2.315, 7.002, 15.882], [-1.747, 8.913, 15.882], [-6.931, 4.103, 15.91], [-2.982, 1.969, 15.906], [0.338, 2.982, 15.916], [-3.723, 4.878, 15.941], [-0.986, 5.985, 15.993], [2.027, 6.961, 18.039], [-4.778, 7.858, 18.096], [-1.883, 9.172, 18.043], [-0.664, 6.066, 18.127], [0.014, 2.939, 18.053], [-6.778, 3.834, 18.077], [-3.882, 5.162, 18.072], [-2.679, 2.041, 18.1], [-5.98, 5.948, 18.152], [-4.689, 3.049, 18.19], [-1.866, 4.143, 18.167], [-0.779, 0.835, 18.182], [-3.978, 9.966, 18.154], [-2.69, 7.068, 18.211], [0.131, 8.167, 18.186], [1.215, 4.858, 18.166], [1.267, 4.823, 20.38], [-5.853, 6.133, 20.341], [-2.628, 7.054, 20.407], [-1.959, 3.923, 20.347], [-0.721, 0.821, 20.384], [-3.847, 10.163, 20.356], [-4.645, 3.01, 20.406], [0.065, 7.954, 20.36], [-6.651, 4.032, 20.261], [-1.839, 9.147, 20.239], [-2.742, 1.824, 20.287], [2.085, 6.938, 20.256], [-4.67, 8.053, 20.305], [-3.831, 5.119, 20.308], [-0.751, 5.851, 20.327], [0.07, 2.925, 20.228]]}, "structure_relaxed_in_r2scan": {"lattice_angstrom": [[4.013, 8.027, 0.0], [-8.027, 4.013, 0.0], [1.802, -4.41, 39.803]], "species": ["N", "N", "N", "N", "N", "N", "N", "N", "Nb", "Nb", "Nb", "Nb", "Nb", "Nb", "Nb", "Nb", "Nb", "Nb", "Nb", "Nb", "Nb", "Nb", "N", "Nb", "N", "Nb", "N", "N", "N", "N", "N", "N", "Ge", "Ge", "Ge", "Ge", "Ge", "Ge", "Ge", "Ge", "Ge", "Ge", "Ge", "Ge", "Ge", "Ge", "Ge", "Ge", "Ge", "Ge", "Ge", "Ge", "Ge", "Ge", "Ge", "Ge", "Ge", "Ge", "Ge", "Ge", "Ge", "Ge", "Ge", "Ge", "Ge", "Ge", "Ge", "Ge", "Ge", "Ge", "Ge", "Ge", "Ge", "Ge", "Ge", "Ge", "Ge", "Ge", "Ge", "Ge", "Ge", "Ge", "Ge", "Ge", "Ge", "Ge", "Ge", "Ge", "Ge", "Ge", "Ge", "Ge", "Ge", "Ge", "Ge", "Ge", "Ge", "Ge", "Ge", "Ge", "Ge", "Ge", "Ge", "Ge", "Ge", "Ge", "Ge", "Ge", "Ge", "Ge", "Ge", "Ge", "Ge", "Ge", "Ge", "Ge", "Ge", "Ge", "Ge", "Ge", "Ge", "Ge", "N", "N", "N", "N", "N", "Nb", "N", "N", "Nb", "Nb", "Nb", "Nb", "Nb", "Nb", "Nb", "Nb", "Nb", "Nb", "Nb", "Nb", "Nb", "Nb", "Nb", "N", "N", "N", "N", "N", "N", "N", "N", "Nb", "Nb", "Nb", "Nb", "Nb", "Nb", "Nb", "Nb", "N", "N", "N", "N", "N", "N", "N", "N", "Nb", "Nb", "Nb", "Nb", "Nb", "Nb", "Nb", "Nb", "N", "N", "N", "N", "N", "N", "N", "N"], "cartesian_positions_angstrom": [[-3.278, 8.4, -17.438], [3.516, 7.33, -17.287], [-0.422, 9.498, -17.366], [-2.475, 5.518, -17.416], [-1.344, 2.177, -17.381], [1.467, 3.332, -17.29], [0.61, 6.216, -17.324], [-5.267, 4.404, -17.348], [-1.22, 7.433, -17.499], [-0.563, 4.302, -17.369], [-3.261, 3.4, -17.4], [-7.358, 5.19, -17.47], [-4.504, 6.513, -17.474], [1.484, 8.29, -17.208], [-2.425, 10.518, -17.344], [2.669, 5.29, -17.245], [-2.459, 5.246, -15.411], [-1.369, 2.33, -15.347], [0.626, 6.612, -15.21], [-3.491, 8.439, -15.288], [1.834, 3.475, -15.224], [-0.199, 9.261, -15.21], [-1.44, 7.304, -15.421], [3.555, 7.28, -15.149], [0.64, 1.383, -15.308], [-5.598, 4.246, -15.16], [-3.339, 3.283, -15.199], [-4.436, 6.35, -15.272], [-0.524, 4.351, -15.105], [-2.402, 10.319, -15.173], [1.764, 8.411, -14.95], [2.538, 5.45, -14.969], [0.566, 3.956, -12.813], [-0.708, 8.113, -12.683], [-7.455, 3.9, -12.644], [-3.276, 8.028, -12.637], [-4.832, 4.032, -12.609], [-0.01, 6.014, -11.488], [-0.032, 1.966, -11.458], [-4.009, 6.033, -11.382], [-0.121, 10.068, -11.297], [-3.856, 9.958, -11.238], [2.027, 6.023, -10.019], [-2.034, 2.015, -10.001], [-1.995, 5.9, -9.963], [-6.031, 6.121, -9.953], [-1.979, 10.032, -9.72], [2.0, 8.028, -8.578], [-1.986, 3.962, -8.498], [-1.983, 7.932, -8.5], [1.998, 4.068, -8.509], [-6.02, 4.096, -8.484], [-4.006, 8.015, -7.099], [3.993, 8.049, -7.108], [0.021, 7.993, -7.1], [0.009, 4.013, -7.079], [-4.004, 4.029, -7.086], [-0.005, 10.023, -5.69], [-4.012, 6.024, -5.665], [-4.009, 10.04, -5.691], [-0.003, 2.009, -5.668], [0.006, 6.012, -5.662], [2.007, 6.02, -4.257], [-2.007, 2.007, -4.257], [-2.007, 6.02, -4.257], [-2.007, 10.033, -4.257], [-6.02, 6.02, -4.257], [2.007, 8.027, -2.838], [-2.007, 4.013, -2.838], [-2.007, 8.027, -2.838], [-6.02, 4.013, -2.838], [-6.02, 8.027, -2.838], [-4.013, 8.027, -1.419], [0.0, 0.0, -1.419], [0.0, 4.013, -1.419], [0.0, 8.027, -1.419], [-4.013, 4.013, -1.419], [-4.013, 10.033, 0.0], [0.0, 2.007, 0.0], [0.0, 6.02, 0.0], [0.0, 10.033, 0.0], [-4.013, 6.02, 0.0], [-2.007, 6.02, 1.419], [-2.007, 10.033, 1.419], [-6.02, 6.02, 1.419], [2.007, 6.02, 1.419], [-2.007, 2.007, 1.419], [-2.007, 8.027, 2.838], [-6.02, 4.013, 2.838], [-6.02, 8.027, 2.838], [2.007, 8.027, 2.838], [-2.007, 4.013, 2.838], [0.0, 4.013, 4.257], [0.0, 8.027, 4.257], [-4.013, 4.013, 4.257], [-4.013, 8.027, 4.257], [0.0, 0.0, 4.257], [0.009, 6.027, 5.678], [-0.004, 10.021, 5.678], [-4.044, 6.033, 5.682], [-4.013, 10.032, 5.655], [0.044, 1.997, 5.688], [-2.027, 6.115, 7.057], [-1.978, 1.897, 7.057], [-2.03, 10.098, 7.084], [2.034, 5.95, 7.088], [-6.006, 6.032, 7.194], [-2.015, 4.002, 8.253], [-2.016, 8.15, 8.526], [2.054, 7.893, 8.54], [-6.047, 4.004, 8.617], [-5.976, 8.048, 8.647], [-0.133, 4.091, 9.774], [-3.897, 3.966, 9.786], [0.012, 8.004, 9.896], [-3.93, 8.05, 10.14], [-4.032, 11.998, 10.148], [-3.271, 1.994, 11.125], [-0.748, 6.022, 11.142], [-3.303, 5.883, 11.182], [-0.609, 2.148, 11.197], [-3.715, 10.008, 12.018], [-5.738, 5.984, 13.681], [1.325, 4.922, 13.607], [-1.692, 3.973, 13.715], [-4.683, 2.994, 13.789], [0.309, 7.896, 13.797], [-2.703, 2.097, 13.724], [-0.684, 0.869, 13.745], [-2.685, 7.027, 13.804], [0.261, 2.735, 13.747], [-3.737, 5.241, 13.79], [-0.493, 5.827, 13.789], [-1.714, 8.912, 13.802], [-4.806, 8.098, 13.715], [2.347, 7.069, 13.819], [-6.591, 3.831, 13.797], [1.276, 5.054, 15.859], [-1.612, 3.753, 15.889], [-4.795, 2.884, 15.999], [-5.529, 5.968, 15.858], [-3.616, 9.958, 15.756], [-0.723, 1.134, 15.916], [-2.839, 6.878, 15.949], [0.376, 7.749, 15.946], [-4.742, 8.049, 15.854], [2.473, 7.029, 15.845], [-1.668, 8.836, 15.847], [-6.742, 4.039, 15.868], [-2.817, 1.854, 15.898], [0.513, 3.0, 15.925], [-3.618, 4.789, 15.948], [-0.847, 5.904, 15.954], [2.195, 6.945, 17.98], [-4.666, 7.832, 18.174], [-1.723, 9.221, 17.987], [-0.575, 6.055, 18.101], [0.197, 2.963, 18.062], [-6.637, 3.777, 18.07], [-3.718, 5.171, 18.027], [-2.594, 2.04, 18.104], [-5.829, 5.886, 18.031], [-4.536, 3.076, 18.176], [-1.718, 4.106, 18.082], [-0.634, 0.854, 18.116], [-3.822, 9.913, 18.021], [-2.549, 7.079, 18.126], [0.275, 8.122, 18.108], [1.358, 4.88, 18.069], [1.456, 4.765, 20.256], [-5.615, 6.11, 20.173], [-2.439, 7.013, 20.307], [-1.761, 3.85, 20.246], [-0.505, 0.747, 20.316], [-3.63, 10.095, 20.254], [-4.455, 2.969, 20.357], [0.263, 7.864, 20.238], [-6.452, 4.011, 20.25], [-1.604, 9.104, 20.162], [-2.547, 1.754, 20.202], [2.3, 6.908, 20.179], [-4.474, 8.036, 20.363], [-3.629, 5.049, 20.287], [-0.555, 5.788, 20.26], [0.263, 2.854, 20.185]]}}, {"contact_face": "(111)", "contact_strains_percent": [5.1, 1.1], "area_angstrom2": 80.5, "formula": "Ge80N54Nb45", "electron_barrier_eV": 0.56, "hole_barrier_eV": 0.09, "interface_energy_J_per_m2": 1.33, "k_mesh": [6, 2, 1], "largest_force_eV_per_angstrom": 0.155, "relaxation_settled": true, "thickest_mixed_layer_angstrom": 0.0, "contact_atoms": 99, "contact_atoms_over_3.6_angstrom_from_the_semiconductors": 65, "structure_from_the_learned_potential": {"lattice_angstrom": [[4.013, 4.013, 0.0], [-12.04, 8.027, 0.0], [4.625, -5.512, 36.78]], "species": ["N", "N", "N", "N", "N", "N", "N", "N", "N", "Nb", "Nb", "Nb", "Nb", "Nb", "Nb", "Nb", "Nb", "Nb", "N", "N", "N", "N", "N", "N", "N", "N", "N", "Ge", "Ge", "Ge", "Ge", "Ge", "Ge", "Ge", "Ge", "Ge", "Ge", "Ge", "Ge", "Ge", "Ge", "Ge", "Ge", "Ge", "Ge", "Ge", "Ge", "Ge", "Ge", "Ge", "Ge", "Ge", "Ge", "Ge", "Ge", "Ge", "Ge", "Ge", "Ge", "Ge", "Ge", "Ge", "Ge", "Ge", "Ge", "Ge", "Ge", "Ge", "Ge", "Ge", "Ge", "Ge", "Ge", "Ge", "Ge", "Ge", "Ge", "Ge", "Ge", "Ge", "Ge", "Ge", "Ge", "Ge", "Ge", "Ge", "Ge", "Ge", "Ge", "Ge", "Ge", "Ge", "Ge", "Ge", "Ge", "Ge", "Ge", "Ge", "Ge", "Ge", "Ge", "Ge", "Ge", "Ge", "Ge", "Ge", "Ge", "N", "N", "N", "N", "N", "N", "N", "N", "N", "Nb", "Nb", "Nb", "Nb", "Nb", "Nb", "Nb", "Nb", "Nb", "N", "N", "N", "N", "N", "N", "N", "N", "N", "Nb", "Nb", "Nb", "Nb", "Nb", "Nb", "Nb", "Nb", "Nb", "N", "N", "N", "N", "N", "N", "N", "N", "N", "Nb", "Nb", "Nb", "Nb", "Nb", "Nb", "Nb", "Nb", "Nb", "N", "N", "N", "N", "N", "N", "N", "N", "N", "Nb", "Nb", "Nb", "Nb", "Nb", "Nb", "Nb", "Nb", "Nb"], "cartesian_positions_angstrom": [[-3.233, 8.742, -13.867], [-9.633, 6.886, -13.983], [-1.06, 6.576, -14.05], [0.218, 1.072, -13.989], [1.226, 4.361, -13.998], [-2.04, 3.319, -14.063], [-8.666, 10.13, -14.008], [-4.252, 5.631, -14.038], [-6.392, 7.981, -13.915], [-0.192, 2.968, -12.892], [-4.617, 7.46, -12.759], [2.928, 3.783, -12.63], [-5.477, 4.221, -12.619], [-7.754, 6.533, -12.728], [-9.974, 8.724, -12.78], [0.59, 5.995, -12.625], [-2.364, 5.103, -12.804], [-6.958, 9.617, -12.421], [-7.364, 11.511, -11.791], [-8.27, 8.311, -11.748], [-0.632, 4.752, -11.79], [-3.718, 3.84, -11.824], [-1.556, 1.638, -11.686], [-2.776, 6.876, -11.662], [1.61, 2.478, -11.665], [-5.895, 6.062, -11.62], [-5.007, 9.268, -11.572], [-6.018, 9.796, -9.996], [-1.267, 1.96, -9.844], [-2.899, 6.208, -9.861], [1.291, 2.092, -9.832], [-5.446, 6.028, -9.779], [-2.009, 4.083, -8.714], [-9.996, 7.972, -8.724], [-6.058, 4.036, -8.464], [2.019, 4.034, -8.481], [-5.978, 7.983, -8.415], [-3.969, 3.944, -7.16], [-7.949, 11.963, -7.153], [-0.045, 4.11, -7.142], [-8.071, 8.034, -7.157], [-4.001, 8.081, -6.992], [0.0, 2.009, -5.746], [-8.037, 6.085, -5.647], [-8.023, 10.009, -5.68], [-0.0, 6.034, -5.652], [-4.001, 5.986, -5.694], [-6.02, 10.033, -4.257], [-2.007, 6.02, -4.257], [-6.02, 6.02, -4.257], [2.007, 2.007, -4.257], [-2.007, 2.007, -4.257], [-10.033, 8.027, -2.838], [-2.007, 8.027, -2.838], [-6.02, 8.027, -2.838], [2.007, 4.013, -2.838], [-2.007, 4.013, -2.838], [-4.013, 8.027, -1.419], [0.0, 4.013, -1.419], [-4.013, 4.013, -1.419], [-8.027, 8.027, -1.419], [4.013, 4.013, -1.419], [-8.027, 6.02, 0.0], [0.0, 6.02, 0.0], [-4.013, 6.02, 0.0], [-8.027, 10.033, 0.0], [0.0, 2.007, 0.0], [-2.007, 6.02, 1.419], [2.007, 2.007, 1.419], [-2.007, 2.007, 1.419], [-6.02, 6.02, 1.419], [-6.02, 10.033, 1.419], [-2.007, 8.027, 2.838], [2.007, 4.013, 2.838], [-2.007, 4.013, 2.838], [-6.02, 8.027, 2.838], [-10.033, 8.027, 2.838], [0.0, 4.013, 4.257], [-8.027, 8.027, 4.257], [4.013, 4.013, 4.257], [-4.013, 4.013, 4.257], [-4.013, 8.027, 4.257], [0.004, 6.021, 5.672], [-8.007, 10.035, 5.66], [-0.023, 2.003, 5.684], [-4.054, 6.025, 5.697], [-8.003, 6.015, 5.707], [-10.017, 9.972, 7.048], [-2.017, 6.009, 7.063], [-6.018, 10.063, 7.103], [-2.031, 2.042, 7.13], [-6.025, 6.015, 7.205], [1.998, 3.949, 8.413], [-6.099, 8.115, 8.58], [-1.963, 7.919, 8.579], [-2.052, 4.092, 8.581], [-9.994, 8.03, 8.574], [-0.044, 0.036, 9.845], [0.04, 3.987, 9.883], [-4.032, 8.002, 9.911], [-8.065, 8.086, 10.139], [-4.011, 3.947, 10.14], [-0.577, 1.998, 11.205], [-7.332, 5.936, 11.252], [0.892, 5.836, 11.269], [-4.772, 6.07, 11.271], [-7.983, 10.261, 11.424], [-9.045, 10.762, 13.004], [-0.102, 1.978, 13.042], [-7.655, 5.563, 13.093], [0.758, 5.164, 13.064], [-4.485, 6.399, 13.112], [-2.289, 4.214, 13.232], [-1.384, 7.31, 13.217], [-9.784, 7.777, 13.213], [-6.719, 8.561, 13.269], [-7.071, 10.49, 13.858], [-2.598, 6.048, 14.0], [-3.637, 2.912, 14.256], [-8.042, 7.33, 14.241], [-10.317, 9.564, 14.104], [-0.516, 3.838, 14.037], [-4.93, 8.254, 14.104], [2.579, 4.579, 14.212], [-5.855, 5.066, 14.311], [-11.631, 8.095, 15.306], [-1.762, 2.453, 15.413], [-5.449, 9.962, 15.462], [-6.224, 6.941, 15.442], [-3.994, 4.703, 15.475], [-3.249, 7.661, 15.423], [-0.993, 5.488, 15.46], [-8.569, 9.107, 15.471], [1.147, 3.232, 15.386], [0.941, 5.07, 16.521], [-0.11, 1.796, 16.626], [-1.395, 7.382, 16.536], [-2.311, 4.142, 16.767], [-7.52, 5.539, 16.559], [-4.618, 6.346, 16.708], [-9.967, 7.78, 16.667], [-6.758, 8.61, 16.724], [-9.042, 11.0, 16.499], [2.563, 4.567, 17.98], [-10.255, 9.608, 17.91], [-3.74, 2.716, 17.868], [-0.389, 3.721, 17.845], [-5.855, 4.96, 17.984], [-2.718, 6.06, 17.833], [-8.201, 7.236, 17.857], [-4.846, 8.251, 17.884], [-7.308, 10.443, 17.769], [-1.097, 5.422, 19.146], [-1.857, 2.478, 18.995], [-3.161, 7.672, 19.272], [-3.909, 4.6, 19.068], [-5.581, 9.978, 19.102], [-6.308, 6.891, 18.944], [-11.56, 8.155, 19.07], [-8.358, 9.083, 19.063], [1.229, 3.236, 19.278], [0.813, 5.122, 20.29], [-0.18, 1.831, 20.338], [-1.251, 7.3, 20.355], [-2.244, 4.033, 20.457], [-7.656, 5.586, 20.227], [-4.623, 6.295, 20.313], [-9.744, 7.836, 20.332], [-6.703, 8.501, 20.386], [-8.961, 10.87, 20.341], [-2.719, 5.94, 21.471], [-3.585, 2.719, 21.725], [-4.801, 8.178, 21.52], [-5.97, 5.003, 21.619], [-7.124, 10.421, 21.43], [-8.049, 7.196, 21.675], [2.497, 4.602, 21.681], [-10.376, 9.568, 21.607], [-0.333, 3.68, 21.636]]}, "structure_relaxed_in_r2scan": {"lattice_angstrom": [[4.013, 4.013, 0.0], [-12.04, 8.027, 0.0], [4.471, -5.584, 36.661]], "species": ["N", "N", "N", "N", "N", "N", "N", "N", "N", "Nb", "Nb", "Nb", "Nb", "Nb", "Nb", "Nb", "Nb", "Nb", "N", "N", "N", "N", "N", "N", "N", "N", "N", "Ge", "Ge", "Ge", "Ge", "Ge", "Ge", "Ge", "Ge", "Ge", "Ge", "Ge", "Ge", "Ge", "Ge", "Ge", "Ge", "Ge", "Ge", "Ge", "Ge", "Ge", "Ge", "Ge", "Ge", "Ge", "Ge", "Ge", "Ge", "Ge", "Ge", "Ge", "Ge", "Ge", "Ge", "Ge", "Ge", "Ge", "Ge", "Ge", "Ge", "Ge", "Ge", "Ge", "Ge", "Ge", "Ge", "Ge", "Ge", "Ge", "Ge", "Ge", "Ge", "Ge", "Ge", "Ge", "Ge", "Ge", "Ge", "Ge", "Ge", "Ge", "Ge", "Ge", "Ge", "Ge", "Ge", "Ge", "Ge", "Ge", "Ge", "Ge", "Ge", "Ge", "Ge", "Ge", "Ge", "Ge", "Ge", "Ge", "Ge", "N", "N", "N", "N", "N", "N", "N", "N", "N", "Nb", "Nb", "Nb", "Nb", "Nb", "Nb", "Nb", "Nb", "Nb", "N", "N", "N", "N", "N", "N", "N", "N", "N", "Nb", "Nb", "Nb", "Nb", "Nb", "Nb", "Nb", "Nb", "Nb", "N", "N", "N", "N", "N", "N", "N", "N", "N", "Nb", "Nb", "Nb", "Nb", "Nb", "Nb", "Nb", "Nb", "Nb", "N", "N", "N", "N", "N", "N", "N", "N", "N", "Nb", "Nb", "Nb", "Nb", "Nb", "Nb", "Nb", "Nb", "Nb"], "cartesian_positions_angstrom": [[-3.212, 8.594, -13.802], [-9.654, 6.81, -13.861], [-1.05, 6.619, -13.934], [0.212, 1.04, -13.936], [1.277, 4.422, -13.908], [-2.026, 3.264, -13.972], [-8.629, 10.143, -13.906], [-4.194, 5.667, -13.965], [-6.45, 7.991, -13.862], [-0.167, 3.008, -12.862], [-4.681, 7.499, -12.656], [2.91, 3.715, -12.509], [-5.481, 4.082, -12.432], [-7.728, 6.474, -12.715], [-10.0, 8.661, -12.804], [0.669, 5.907, -12.534], [-2.309, 5.108, -12.79], [-6.981, 9.578, -12.306], [-7.399, 11.498, -11.683], [-8.267, 8.292, -11.713], [-0.647, 4.806, -11.665], [-3.733, 3.833, -11.744], [-1.518, 1.63, -11.608], [-2.808, 6.858, -11.541], [1.602, 2.454, -11.597], [-5.868, 6.036, -11.582], [-4.972, 9.198, -11.462], [-5.982, 9.799, -9.923], [-1.233, 1.955, -9.775], [-2.934, 6.18, -9.765], [1.297, 2.097, -9.764], [-5.448, 5.99, -9.726], [-2.025, 4.072, -8.699], [-9.988, 7.984, -8.7], [-6.066, 4.006, -8.425], [2.023, 4.038, -8.447], [-5.992, 7.954, -8.383], [-3.969, 3.941, -7.126], [-7.951, 11.958, -7.124], [-0.055, 4.112, -7.124], [-8.075, 8.037, -7.123], [-4.01, 8.077, -6.967], [0.003, 2.011, -5.746], [-8.042, 6.077, -5.637], [-8.021, 10.014, -5.663], [-0.002, 6.028, -5.635], [-4.003, 5.982, -5.688], [-6.02, 10.033, -4.257], [-2.007, 6.02, -4.257], [-6.02, 6.02, -4.257], [2.007, 2.007, -4.257], [-2.007, 2.007, -4.257], [-10.033, 8.027, -2.838], [-2.007, 8.027, -2.838], [-6.02, 8.027, -2.838], [2.007, 4.013, -2.838], [-2.007, 4.013, -2.838], [-4.013, 8.027, -1.419], [0.0, 4.013, -1.419], [-4.013, 4.013, -1.419], [-8.027, 8.027, -1.419], [4.013, 4.013, -1.419], [-8.027, 6.02, 0.0], [0.0, 6.02, 0.0], [-4.013, 6.02, 0.0], [-8.027, 10.033, 0.0], [0.0, 2.007, 0.0], [-2.007, 6.02, 1.419], [2.007, 2.007, 1.419], [-2.007, 2.007, 1.419], [-6.02, 6.02, 1.419], [-6.02, 10.033, 1.419], [-2.007, 8.027, 2.838], [2.007, 4.013, 2.838], [-2.007, 4.013, 2.838], [-6.02, 8.027, 2.838], [-10.033, 8.027, 2.838], [0.0, 4.013, 4.257], [-8.027, 8.027, 4.257], [4.013, 4.013, 4.257], [-4.013, 4.013, 4.257], [-4.013, 8.027, 4.257], [0.01, 6.019, 5.663], [-8.002, 10.038, 5.646], [-0.018, 2.004, 5.681], [-4.05, 6.027, 5.692], [-8.002, 6.012, 5.699], [-10.005, 9.989, 7.025], [-2.01, 6.008, 7.039], [-6.016, 10.064, 7.081], [-2.028, 2.042, 7.122], [-6.026, 6.007, 7.194], [1.995, 3.951, 8.392], [-6.091, 8.113, 8.534], [-1.952, 7.91, 8.553], [-2.057, 4.091, 8.55], [-9.988, 8.046, 8.529], [-0.029, 0.077, 9.797], [0.033, 3.988, 9.857], [-4.037, 7.981, 9.868], [-8.059, 8.088, 10.096], [-4.002, 3.961, 10.13], [-0.59, 2.013, 11.177], [-7.355, 5.927, 11.163], [0.904, 5.841, 11.182], [-4.818, 6.075, 11.224], [-7.939, 10.273, 11.332], [-9.033, 10.801, 12.85], [-0.116, 1.98, 13.007], [-7.673, 5.607, 13.009], [0.758, 5.178, 12.977], [-4.518, 6.382, 13.059], [-2.285, 4.187, 13.18], [-1.356, 7.26, 13.112], [-9.766, 7.828, 13.12], [-6.69, 8.631, 13.207], [-6.998, 10.604, 13.765], [-2.649, 6.09, 13.879], [-3.58, 2.993, 14.155], [-7.918, 7.508, 14.073], [-10.263, 9.725, 13.996], [-0.416, 3.873, 13.976], [-4.778, 8.3, 14.105], [2.51, 4.506, 14.14], [-5.961, 5.002, 14.254], [-11.66, 8.09, 15.295], [-1.854, 2.373, 15.346], [-5.458, 9.979, 15.356], [-6.317, 6.863, 15.399], [-4.06, 4.669, 15.386], [-3.268, 7.49, 15.369], [-1.002, 5.464, 15.374], [-8.632, 9.074, 15.389], [1.046, 3.166, 15.347], [0.874, 4.997, 16.5], [-0.272, 1.781, 16.694], [-1.451, 7.312, 16.482], [-2.373, 4.07, 16.726], [-7.6, 5.364, 16.425], [-4.626, 6.231, 16.732], [-9.946, 7.631, 16.694], [-6.799, 8.583, 16.684], [-9.131, 10.958, 16.394], [2.43, 4.416, 17.917], [-10.301, 9.494, 17.758], [-3.828, 2.642, 17.809], [-0.49, 3.706, 17.847], [-6.031, 4.896, 17.876], [-2.722, 5.987, 17.816], [-8.184, 7.109, 17.804], [-4.913, 8.19, 17.823], [-7.346, 10.487, 17.769], [-1.153, 5.411, 19.225], [-1.938, 2.361, 18.87], [-3.287, 7.64, 19.274], [-4.076, 4.553, 18.892], [-5.623, 9.914, 19.107], [-6.336, 6.822, 18.875], [-11.718, 8.327, 19.036], [-8.391, 9.039, 18.914], [1.179, 3.0, 19.192], [0.724, 4.954, 20.282], [-0.391, 1.827, 20.372], [-1.411, 7.342, 20.306], [-2.418, 3.946, 20.302], [-7.704, 5.57, 20.219], [-4.682, 6.182, 20.282], [-9.858, 7.748, 20.211], [-6.835, 8.423, 20.311], [-9.004, 10.792, 20.289], [-2.785, 5.834, 21.351], [-3.825, 2.65, 21.642], [-4.897, 8.076, 21.39], [-6.109, 5.026, 21.655], [-7.168, 10.353, 21.381], [-8.217, 7.183, 21.658], [2.362, 4.49, 21.702], [-10.492, 9.443, 21.404], [-0.524, 3.614, 21.633]]}}, {"contact_face": "(110)", "contact_strains_percent": [1.7, -4.1], "area_angstrom2": 80.5, "formula": "Ge82N43Nb47", "electron_barrier_eV": 0.56, "hole_barrier_eV": 0.1, "interface_energy_J_per_m2": 1.71, "k_mesh": [4, 4, 1], "largest_force_eV_per_angstrom": 0.116, "relaxation_settled": true, "thickest_mixed_layer_angstrom": 0.0, "contact_atoms": 90, "contact_atoms_over_3.6_angstrom_from_the_semiconductors": 58, "structure_from_the_learned_potential": {"lattice_angstrom": [[4.013, 8.027, 0.0], [-8.027, 4.013, 0.0], [-1.672, -2.462, 35.907]], "species": ["Nb", "Nb", "Nb", "Nb", "Nb", "Nb", "N", "N", "N", "N", "N", "N", "Nb", "Nb", "N", "N", "N", "N", "N", "N", "Nb", "Nb", "Nb", "Nb", "Nb", "N", "Nb", "N", "N", "N", "Nb", "Nb", "N", "Nb", "Nb", "Ge", "Nb", "Ge", "Ge", "Ge", "Ge", "Ge", "Ge", "Ge", "Ge", "Ge", "Ge", "Ge", "Ge", "Ge", "Ge", "Ge", "Ge", "Ge", "Ge", "Ge", "Ge", "Ge", "Ge", "Ge", "Ge", "Ge", "Ge", "Ge", "Ge", "Ge", "Ge", "Ge", "Ge", "Ge", "Ge", "Ge", "Ge", "Ge", "Ge", "Ge", "Ge", "Ge", "Ge", "Ge", "Ge", "Ge", "Ge", "Ge", "Ge", "Ge", "Ge", "Ge", "Ge", "Ge", "Ge", "Ge", "Ge", "Ge", "Ge", "Ge", "Ge", "Ge", "Ge", "Ge", "Ge", "Ge", "Ge", "Ge", "Ge", "Ge", "Ge", "Ge", "Ge", "Ge", "Ge", "Ge", "Ge", "Ge", "Ge", "Ge", "Ge", "Ge", "Nb", "N", "Nb", "Nb", "Nb", "N", "Nb", "N", "Nb", "N", "Nb", "Nb", "Nb", "N", "N", "Nb", "N", "N", "N", "N", "N", "N", "N", "N", "Nb", "Nb", "Nb", "Nb", "Nb", "Nb", "Nb", "Nb", "Nb", "Nb", "Nb", "Nb", "N", "N", "N", "N", "N", "N", "Nb", "Nb", "Nb", "Nb", "Nb", "Nb", "N", "N", "N", "N", "N", "N"], "cartesian_positions_angstrom": [[0.648, 8.423, -15.726], [1.347, 3.029, -15.684], [-4.033, 5.744, -15.712], [-1.43, 4.447, -15.671], [3.319, 7.082, -15.714], [-2.008, 9.742, -15.696], [2.357, 5.016, -15.718], [-3.041, 7.728, -15.709], [0.279, 1.067, -15.718], [-2.328, 2.391, -15.652], [-5.097, 3.747, -15.679], [-0.372, 6.426, -15.589], [-4.194, 8.67, -14.146], [-3.63, 3.322, -14.155], [0.058, 3.922, -14.139], [-3.274, 10.669, -14.122], [-5.25, 6.606, -14.064], [-0.515, 9.29, -14.064], [-2.662, 5.336, -14.024], [2.083, 7.936, -14.073], [1.167, 5.958, -14.105], [-6.336, 4.639, -14.046], [-1.631, 7.371, -13.976], [-0.869, 1.848, -13.984], [-1.413, 4.32, -12.669], [-0.207, 6.59, -12.639], [-1.938, 9.983, -12.59], [2.407, 5.15, -12.605], [-4.977, 3.885, -12.597], [-2.393, 2.586, -12.59], [1.349, 3.24, -12.528], [0.827, 8.715, -12.485], [-2.947, 7.891, -12.495], [3.371, 7.13, -12.488], [-4.124, 5.761, -12.435], [-0.16, 1.424, -11.305], [-4.312, 8.509, -11.16], [-0.012, 5.649, -10.93], [-0.679, 9.357, -10.331], [-2.982, 10.671, -10.28], [-5.758, 6.2, -10.222], [-2.418, 5.74, -10.189], [2.103, 6.47, -9.984], [-2.238, 1.856, -9.814], [-1.938, 7.866, -8.758], [-5.852, 8.178, -8.655], [-6.1, 4.226, -8.629], [-2.125, 3.956, -8.562], [1.984, 8.089, -8.216], [0.028, 4.035, -7.264], [-3.913, 8.068, -7.152], [-4.096, 3.973, -7.13], [-0.109, 7.905, -7.041], [-7.969, 4.113, -7.014], [-0.042, 9.986, -5.694], [-4.012, 6.021, -5.716], [-3.978, 10.06, -5.686], [0.016, 2.107, -5.677], [-0.007, 5.934, -5.665], [2.007, 6.02, -4.257], [-2.007, 2.007, -4.257], [-2.007, 6.02, -4.257], [-2.007, 10.033, -4.257], [-6.02, 6.02, -4.257], [2.007, 8.027, -2.838], [-2.007, 4.013, -2.838], [-2.007, 8.027, -2.838], [-6.02, 4.013, -2.838], [-6.02, 8.027, -2.838], [-4.013, 8.027, -1.419], [0.0, 0.0, -1.419], [0.0, 4.013, -1.419], [0.0, 8.027, -1.419], [-4.013, 4.013, -1.419], [-4.013, 10.033, 0.0], [0.0, 2.007, 0.0], [0.0, 6.02, 0.0], [0.0, 10.033, 0.0], [-4.013, 6.02, 0.0], [-2.007, 6.02, 1.419], [-2.007, 10.033, 1.419], [-6.02, 6.02, 1.419], [2.007, 6.02, 1.419], [-2.007, 2.007, 1.419], [-2.007, 8.027, 2.838], [-6.02, 4.013, 2.838], [-6.02, 8.027, 2.838], [2.007, 8.027, 2.838], [-2.007, 4.013, 2.838], [0.0, 4.013, 4.257], [0.0, 8.027, 4.257], [-4.013, 4.013, 4.257], [-4.013, 8.027, 4.257], [0.0, 0.0, 4.257], [-0.048, 6.039, 5.678], [0.034, 10.012, 5.675], [-4.011, 6.02, 5.688], [-4.026, 10.031, 5.708], [0.018, 2.009, 5.682], [-1.964, 9.947, 7.091], [-6.008, 6.008, 7.113], [1.935, 6.113, 7.1], [-1.978, 1.996, 7.112], [-2.032, 6.029, 7.15], [-6.012, 3.931, 8.468], [1.971, 4.08, 8.456], [-2.041, 3.996, 8.513], [1.983, 8.081, 8.653], [-2.035, 7.998, 8.664], [-0.015, 3.68, 9.844], [-4.066, 4.128, 9.911], [-4.118, 8.614, 9.916], [-3.936, 11.516, 9.952], [-0.051, 8.123, 10.161], [0.56, 5.474, 11.409], [-0.705, 10.289, 11.528], [-5.259, 7.367, 11.741], [-6.733, 4.704, 11.802], [-3.875, 10.026, 12.361], [-1.62, 1.432, 12.387], [-3.651, 4.883, 12.4], [-0.43, 3.093, 12.423], [1.373, 7.721, 12.455], [-2.465, 6.513, 12.517], [-1.011, 5.944, 13.728], [-2.02, 4.013, 13.667], [1.728, 4.722, 13.831], [2.73, 6.71, 13.746], [-3.081, 2.126, 13.823], [-5.722, 3.308, 13.906], [-0.307, 0.655, 13.971], [-2.696, 9.344, 13.924], [0.012, 8.051, 13.881], [-3.691, 7.427, 13.906], [0.705, 2.727, 14.072], [-4.663, 5.379, 14.078], [-2.22, 6.822, 15.4], [0.447, 5.499, 15.452], [-1.652, 1.541, 15.444], [-4.972, 8.23, 15.504], [-4.275, 2.826, 15.516], [-6.912, 4.172, 15.55], [-1.216, 8.831, 15.367], [-5.914, 6.201, 15.527], [1.482, 7.495, 15.449], [-3.981, 10.243, 15.473], [-0.667, 3.57, 15.49], [-3.165, 4.801, 15.514], [-3.022, 1.927, 17.092], [-1.031, 5.957, 17.035], [-5.686, 3.268, 17.1], [-3.684, 7.297, 17.035], [-0.424, 0.633, 17.052], [1.639, 4.624, 17.078], [2.64, 6.616, 17.113], [0.578, 2.635, 17.066], [-0.025, 7.955, 17.0], [-2.022, 3.924, 17.156], [-2.702, 9.307, 17.001], [-4.654, 5.259, 17.063], [-1.232, 8.893, 18.637], [-3.22, 4.876, 18.683], [-3.895, 10.204, 18.651], [-5.914, 6.203, 18.592], [1.396, 7.561, 18.643], [-0.573, 3.529, 18.712], [0.425, 5.552, 18.624], [-1.58, 1.53, 18.722], [-2.224, 6.908, 18.621], [-4.224, 2.896, 18.646], [-4.888, 8.206, 18.636], [-6.94, 4.213, 18.602]]}, "structure_relaxed_in_r2scan": {"lattice_angstrom": [[4.013, 8.027, 0.0], [-8.027, 4.013, 0.0], [-1.673, -2.44, 35.854]], "species": ["Nb", "Nb", "Nb", "Nb", "Nb", "Nb", "N", "N", "N", "N", "N", "N", "Nb", "Nb", "N", "N", "N", "N", "N", "N", "Nb", "Nb", "Nb", "Nb", "Nb", "N", "Nb", "N", "N", "N", "Nb", "Nb", "N", "Nb", "Nb", "Ge", "Nb", "Ge", "Ge", "Ge", "Ge", "Ge", "Ge", "Ge", "Ge", "Ge", "Ge", "Ge", "Ge", "Ge", "Ge", "Ge", "Ge", "Ge", "Ge", "Ge", "Ge", "Ge", "Ge", "Ge", "Ge", "Ge", "Ge", "Ge", "Ge", "Ge", "Ge", "Ge", "Ge", "Ge", "Ge", "Ge", "Ge", "Ge", "Ge", "Ge", "Ge", "Ge", "Ge", "Ge", "Ge", "Ge", "Ge", "Ge", "Ge", "Ge", "Ge", "Ge", "Ge", "Ge", "Ge", "Ge", "Ge", "Ge", "Ge", "Ge", "Ge", "Ge", "Ge", "Ge", "Ge", "Ge", "Ge", "Ge", "Ge", "Ge", "Ge", "Ge", "Ge", "Ge", "Ge", "Ge", "Ge", "Ge", "Ge", "Ge", "Ge", "Ge", "Nb", "N", "Nb", "Nb", "Nb", "N", "Nb", "N", "Nb", "N", "Nb", "Nb", "Nb", "N", "N", "Nb", "N", "N", "N", "N", "N", "N", "N", "N", "Nb", "Nb", "Nb", "Nb", "Nb", "Nb", "Nb", "Nb", "Nb", "Nb", "Nb", "Nb", "N", "N", "N", "N", "N", "N", "Nb", "Nb", "Nb", "Nb", "Nb", "Nb", "N", "N", "N", "N", "N", "N"], "cartesian_positions_angstrom": [[0.601, 8.393, -15.745], [1.231, 2.996, -15.644], [-4.016, 5.645, -15.704], [-1.475, 4.401, -15.73], [3.204, 7.072, -15.717], [-2.042, 9.674, -15.647], [2.22, 4.997, -15.68], [-3.085, 7.654, -15.697], [0.194, 1.061, -15.675], [-2.368, 2.36, -15.609], [-5.213, 3.73, -15.636], [-0.429, 6.389, -15.585], [-4.294, 8.629, -14.225], [-3.714, 3.237, -14.193], [-0.066, 3.854, -14.122], [-3.389, 10.588, -14.139], [-5.343, 6.544, -14.108], [-0.578, 9.21, -14.023], [-2.725, 5.245, -14.043], [1.992, 7.866, -14.036], [1.07, 5.948, -14.111], [-6.438, 4.554, -13.988], [-1.736, 7.351, -13.961], [-0.94, 1.778, -13.898], [-1.506, 4.333, -12.631], [-0.311, 6.542, -12.649], [-2.001, 10.046, -12.559], [2.362, 5.158, -12.66], [-5.005, 3.846, -12.539], [-2.466, 2.598, -12.528], [1.279, 3.216, -12.528], [0.79, 8.758, -12.427], [-3.067, 7.902, -12.517], [3.313, 7.15, -12.431], [-4.247, 5.73, -12.435], [-0.236, 1.414, -11.227], [-4.423, 8.51, -11.182], [-0.029, 5.58, -10.93], [-0.714, 9.378, -10.284], [-3.031, 10.645, -10.199], [-5.752, 6.202, -10.195], [-2.467, 5.737, -10.19], [2.013, 6.526, -10.02], [-2.284, 1.854, -9.725], [-1.899, 7.821, -8.74], [-5.842, 8.237, -8.655], [-6.106, 4.245, -8.59], [-2.133, 3.98, -8.539], [1.985, 8.062, -8.18], [0.032, 4.03, -7.259], [-3.898, 8.075, -7.168], [-4.098, 3.984, -7.105], [-0.1, 7.901, -7.007], [-7.968, 4.092, -6.983], [-0.044, 9.991, -5.683], [-4.012, 6.037, -5.713], [-3.969, 10.041, -5.673], [0.011, 2.096, -5.67], [-0.001, 5.923, -5.652], [2.007, 6.02, -4.257], [-2.007, 2.007, -4.257], [-2.007, 6.02, -4.257], [-2.007, 10.033, -4.257], [-6.02, 6.02, -4.257], [2.007, 8.027, -2.838], [-2.007, 4.013, -2.838], [-2.007, 8.027, -2.838], [-6.02, 4.013, -2.838], [-6.02, 8.027, -2.838], [-4.013, 8.027, -1.419], [0.0, 0.0, -1.419], [0.0, 4.013, -1.419], [0.0, 8.027, -1.419], [-4.013, 4.013, -1.419], [-4.013, 10.033, 0.0], [0.0, 2.007, 0.0], [0.0, 6.02, 0.0], [0.0, 10.033, 0.0], [-4.013, 6.02, 0.0], [-2.007, 6.02, 1.419], [-2.007, 10.033, 1.419], [-6.02, 6.02, 1.419], [2.007, 6.02, 1.419], [-2.007, 2.007, 1.419], [-2.007, 8.027, 2.838], [-6.02, 4.013, 2.838], [-6.02, 8.027, 2.838], [2.007, 8.027, 2.838], [-2.007, 4.013, 2.838], [0.0, 4.013, 4.257], [0.0, 8.027, 4.257], [-4.013, 4.013, 4.257], [-4.013, 8.027, 4.257], [0.0, 0.0, 4.257], [-0.037, 6.041, 5.675], [0.031, 10.008, 5.666], [-4.006, 6.018, 5.675], [-4.004, 10.03, 5.698], [0.032, 2.01, 5.67], [-1.952, 9.964, 7.1], [-5.994, 6.01, 7.102], [1.966, 6.087, 7.072], [-1.966, 1.996, 7.07], [-2.032, 6.026, 7.133], [-5.994, 3.949, 8.487], [2.016, 4.072, 8.449], [-2.04, 3.985, 8.483], [2.034, 8.069, 8.584], [-2.034, 7.997, 8.657], [0.002, 3.748, 9.808], [-4.026, 4.097, 9.93], [-4.097, 8.592, 9.962], [-3.938, 11.538, 9.958], [0.02, 8.114, 10.07], [0.392, 5.614, 11.358], [-0.643, 10.222, 11.535], [-5.425, 7.345, 11.731], [-6.689, 4.771, 11.803], [-3.938, 10.058, 12.361], [-1.597, 1.459, 12.368], [-3.6, 4.924, 12.416], [-0.431, 3.105, 12.393], [1.303, 7.793, 12.469], [-2.502, 6.575, 12.545], [-0.95, 5.949, 13.651], [-2.02, 4.076, 13.728], [1.719, 4.781, 13.764], [2.673, 6.798, 13.76], [-3.143, 2.212, 13.796], [-5.714, 3.35, 13.861], [-0.319, 0.723, 13.987], [-2.744, 9.449, 13.907], [-0.018, 8.083, 13.919], [-3.765, 7.489, 13.837], [0.651, 2.811, 14.098], [-4.655, 5.424, 14.076], [-2.292, 6.857, 15.368], [0.383, 5.536, 15.418], [-1.665, 1.554, 15.435], [-5.004, 8.304, 15.465], [-4.349, 2.792, 15.541], [-6.913, 4.21, 15.512], [-1.324, 8.807, 15.294], [-5.921, 6.244, 15.5], [1.428, 7.53, 15.506], [-4.048, 10.294, 15.463], [-0.739, 3.585, 15.516], [-3.244, 4.861, 15.596], [-2.979, 1.902, 17.075], [-1.118, 6.0, 17.004], [-5.796, 3.319, 17.093], [-3.776, 7.326, 16.981], [-0.396, 0.61, 17.058], [1.597, 4.632, 17.002], [2.574, 6.644, 17.127], [0.592, 2.642, 17.072], [-0.12, 8.044, 16.999], [-2.068, 3.956, 17.2], [-2.742, 9.365, 16.985], [-4.739, 5.315, 17.134], [-1.356, 8.909, 18.652], [-3.258, 4.867, 18.711], [-3.976, 10.196, 18.636], [-5.984, 6.212, 18.682], [1.298, 7.601, 18.62], [-0.582, 3.54, 18.675], [0.379, 5.561, 18.536], [-1.59, 1.512, 18.672], [-2.315, 6.907, 18.569], [-4.28, 2.873, 18.535], [-4.976, 8.172, 18.643], [-6.997, 4.172, 18.676]]}}, {"contact_face": "(100)", "contact_strains_percent": [6.3, -6.6], "area_angstrom2": 96.6, "formula": "Ge108N60Nb60", "electron_barrier_eV": 0.8, "hole_barrier_eV": -0.15, "interface_energy_J_per_m2": 1.45, "k_mesh": [4, 4, 1], "largest_force_eV_per_angstrom": 0.422, "relaxation_settled": false, "thickest_mixed_layer_angstrom": 0.0, "contact_atoms": 120, "contact_atoms_over_3.6_angstrom_from_the_semiconductors": 86, "structure_from_the_learned_potential": {"lattice_angstrom": [[4.013, 8.027, 0.0], [-8.027, 8.027, 0.0], [0.65, 5.092, 40.447]], "species": ["N", "N", "N", "N", "N", "N", "N", "N", "Nb", "N", "N", "Nb", "Nb", "Nb", "Nb", "Nb", "Nb", "Nb", "Nb", "Nb", "Nb", "Nb", "N", "Nb", "Nb", "Nb", "Nb", "Nb", "Nb", "Nb", "N", "N", "N", "N", "N", "N", "Nb", "N", "N", "N", "Ge", "Ge", "Ge", "Ge", "Ge", "Ge", "Ge", "Ge", "Ge", "Ge", "Ge", "Ge", "Ge", "Ge", "Ge", "Ge", "Ge", "Ge", "Ge", "Ge", "Ge", "Ge", "Ge", "Ge", "Ge", "Ge", "Ge", "Ge", "Ge", "Ge", "Ge", "Ge", "Ge", "Ge", "Ge", "Ge", "Ge", "Ge", "Ge", "Ge", "Ge", "Ge", "Ge", "Ge", "Ge", "Ge", "Ge", "Ge", "Ge", "Ge", "Ge", "Ge", "Ge", "Ge", "Ge", "Ge", "Ge", "Ge", "Ge", "Ge", "Ge", "Ge", "Ge", "Ge", "Ge", "Ge", "Ge", "Ge", "Ge", "Ge", "Ge", "Ge", "Ge", "Ge", "Ge", "Ge", "Ge", "Ge", "Ge", "Ge", "Ge", "Ge", "Ge", "Ge", "Ge", "Ge", "Ge", "Ge", "Ge", "Ge", "Ge", "Ge", "Ge", "Ge", "Ge", "Ge", "Ge", "Ge", "Ge", "Ge", "Ge", "Ge", "Ge", "Ge", "Ge", "Ge", "Ge", "Ge", "N", "N", "Nb", "N", "N", "N", "N", "N", "N", "N", "Nb", "Nb", "Nb", "Nb", "Nb", "Nb", "Nb", "N", "Nb", "Nb", "Nb", "Nb", "Nb", "Nb", "Nb", "Nb", "Nb", "Nb", "Nb", "N", "Nb", "N", "N", "N", "N", "N", "N", "N", "N", "N", "Nb", "Nb", "Nb", "Nb", "Nb", "Nb", "Nb", "Nb", "Nb", "Nb", "N", "N", "N", "N", "N", "N", "N", "N", "N", "N", "Nb", "Nb", "Nb", "Nb", "Nb", "Nb", "Nb", "Nb", "Nb", "Nb", "N", "N", "N", "N", "N", "N", "N", "N", "N", "N"], "cartesian_positions_angstrom": [[-0.855, 12.439, -16.238], [-2.839, 8.423, -16.222], [-5.667, 7.694, -16.232], [-4.44, 15.006, -16.219], [0.791, 6.049, -16.197], [-0.031, 9.398, -16.186], [-6.456, 11.003, -16.201], [-3.664, 11.72, -16.218], [-0.332, 4.041, -16.168], [-1.242, 2.035, -16.18], [-2.03, 5.389, -16.22], [-2.976, 3.353, -16.083], [-3.91, 6.418, -16.079], [-2.656, 13.709, -16.064], [-4.648, 9.725, -16.045], [-0.922, 7.371, -16.034], [-1.923, 10.466, -16.059], [-7.425, 8.957, -16.019], [-5.371, 13.007, -16.015], [1.724, 8.086, -15.981], [-5.646, 7.671, -14.105], [-2.823, 8.571, -14.1], [-0.25, 4.103, -14.116], [-2.11, 5.285, -14.059], [-6.499, 10.805, -14.034], [-0.726, 12.578, -14.006], [0.755, 6.184, -13.98], [-1.133, 2.018, -13.988], [-0.036, 9.329, -13.954], [-4.425, 14.772, -13.951], [-2.951, 3.246, -13.954], [-3.816, 6.614, -13.93], [-5.538, 12.84, -13.889], [-2.588, 13.641, -13.902], [-1.826, 10.568, -13.906], [-7.435, 8.747, -13.848], [-3.72, 11.624, -13.944], [-4.683, 9.612, -13.844], [-1.068, 7.35, -13.86], [1.8, 8.086, -13.755], [0.002, 2.815, -11.367], [0.081, 5.381, -11.362], [-4.039, 4.947, -11.339], [-4.069, 13.726, -11.308], [-0.015, 10.371, -11.314], [-3.955, 11.056, -11.269], [-2.013, 5.848, -10.078], [-5.989, 10.217, -10.055], [-1.967, 13.929, -10.016], [-1.975, 2.098, -9.96], [-2.03, 10.166, -9.933], [1.98, 5.926, -9.866], [-5.963, 8.062, -8.735], [-2.072, 7.988, -8.719], [2.026, 8.042, -8.624], [-1.991, 4.016, -8.43], [-2.0, 12.071, -8.396], [2.005, 4.001, -8.384], [-0.033, 8.032, -7.221], [-7.978, 8.033, -7.21], [-4.018, 8.026, -7.187], [-3.996, 4.02, -7.033], [-0.004, 4.013, -7.019], [-4.009, 12.045, -7.015], [0.003, 1.973, -5.684], [-0.002, 6.061, -5.691], [-0.007, 10.004, -5.693], [-4.014, 6.051, -5.681], [-4.007, 10.004, -5.68], [-4.007, 14.088, -5.685], [-6.02, 6.02, -4.257], [-6.02, 10.033, -4.257], [2.007, 6.02, -4.257], [-2.007, 2.007, -4.257], [-2.007, 6.02, -4.257], [-2.007, 10.033, -4.257], [-6.02, 8.027, -2.838], [-6.02, 12.04, -2.838], [2.007, 8.027, -2.838], [-2.007, 4.013, -2.838], [-2.007, 8.027, -2.838], [-2.007, 12.04, -2.838], [-4.013, 4.013, -1.419], [-4.013, 8.027, -1.419], [-4.013, 12.04, -1.419], [-8.027, 8.027, -1.419], [0.0, 4.013, -1.419], [0.0, 8.027, -1.419], [-4.013, 6.02, 0.0], [-4.013, 10.033, 0.0], [-4.013, 14.047, 0.0], [0.0, 2.007, 0.0], [0.0, 6.02, 0.0], [0.0, 10.033, 0.0], [-2.007, 2.007, 1.419], [-2.007, 6.02, 1.419], [-2.007, 10.033, 1.419], [-6.02, 6.02, 1.419], [-6.02, 10.033, 1.419], [2.007, 6.02, 1.419], [-2.007, 4.013, 2.838], [-2.007, 8.027, 2.838], [-2.007, 12.04, 2.838], [-6.02, 8.027, 2.838], [-6.02, 12.04, 2.838], [2.007, 8.027, 2.838], [-8.027, 8.027, 4.257], [0.0, 4.013, 4.257], [0.0, 8.027, 4.257], [-4.013, 4.013, 4.257], [-4.013, 8.027, 4.257], [-4.013, 12.04, 4.257], [0.004, 2.029, 5.691], [-0.002, 5.998, 5.69], [-0.005, 10.048, 5.681], [-4.017, 6.006, 5.678], [-4.02, 10.048, 5.679], [-4.018, 14.029, 5.683], [-2.019, 10.068, 7.102], [-2.009, 14.01, 7.105], [-2.014, 2.047, 7.108], [-2.02, 5.97, 7.111], [2.008, 5.971, 7.12], [-6.012, 10.07, 7.125], [-2.014, 8.02, 8.43], [2.011, 8.027, 8.437], [-6.039, 8.019, 8.454], [-2.005, 12.041, 8.615], [-2.061, 4.005, 8.643], [-5.986, 12.035, 8.659], [-0.001, 8.038, 9.798], [-4.021, 7.998, 9.816], [3.996, 8.026, 9.852], [-0.024, 3.998, 10.053], [-3.947, 12.084, 10.151], [-0.062, 12.003, 10.164], [0.025, 6.117, 11.288], [-3.987, 9.9, 11.356], [-0.033, 1.913, 11.387], [-4.043, 6.14, 11.438], [-0.03, 9.843, 11.475], [-4.003, 14.226, 11.509], [-2.065, 9.017, 12.696], [-6.001, 9.707, 12.743], [-1.946, 6.359, 12.738], [-5.986, 7.098, 12.763], [1.924, 6.662, 12.785], [1.998, 9.225, 12.796], [0.208, 3.958, 15.179], [-4.949, 12.728, 15.291], [-2.301, 8.458, 15.374], [-1.335, 10.461, 15.275], [-4.19, 9.509, 15.332], [-0.481, 7.233, 15.321], [-3.427, 6.435, 15.34], [-2.596, 3.303, 15.281], [-2.201, 13.462, 15.359], [-7.08, 8.805, 15.381], [-1.588, 5.304, 15.384], [-5.982, 10.747, 15.384], [-0.878, 2.003, 15.418], [1.251, 5.872, 15.411], [-5.298, 7.499, 15.436], [0.479, 9.272, 15.465], [-3.907, 14.789, 15.493], [2.256, 7.944, 15.538], [-3.194, 11.503, 15.531], [-4.39, 4.378, 15.543], [0.278, 3.968, 17.406], [-0.651, 7.077, 17.446], [-5.103, 12.71, 17.463], [-4.098, 9.612, 17.487], [-2.608, 3.097, 17.451], [-1.383, 10.351, 17.478], [-2.109, 13.656, 17.512], [-3.386, 6.36, 17.498], [-7.061, 8.704, 17.509], [-0.768, 1.987, 17.613], [2.336, 8.009, 17.587], [-2.362, 8.349, 17.649], [0.432, 9.076, 17.633], [1.213, 6.004, 17.627], [-3.989, 14.69, 17.653], [-5.99, 10.683, 17.616], [-5.172, 7.641, 17.663], [-1.586, 5.076, 17.643], [-3.187, 11.655, 17.654], [-0.357, 12.372, 17.666], [-3.279, 11.518, 19.919], [-5.277, 7.504, 19.929], [-3.898, 14.835, 19.936], [-5.912, 10.834, 19.912], [-0.846, 1.867, 19.918], [0.403, 9.122, 19.922], [1.154, 5.864, 19.945], [-1.596, 5.101, 19.933], [-0.279, 12.452, 19.95], [-2.286, 8.443, 19.931], [-0.588, 7.112, 19.753], [-2.596, 3.098, 19.723], [-1.359, 10.471, 19.743], [-3.361, 6.457, 19.776], [-2.176, 13.485, 19.761], [-4.989, 12.866, 19.73], [-4.185, 9.473, 19.75], [-6.986, 8.859, 19.765], [2.209, 7.837, 19.791], [0.214, 3.841, 19.696], [-5.091, 12.725, 21.929], [-7.099, 8.706, 21.946], [2.239, 8.02, 21.953], [0.228, 4.015, 21.941], [-2.505, 3.262, 21.932], [-1.479, 10.339, 21.948], [-0.503, 7.262, 21.962], [-3.479, 6.315, 21.969], [-2.096, 13.658, 21.959], [-4.109, 9.644, 21.947], [-2.398, 8.283, 22.112], [-0.384, 12.304, 22.148], [-3.198, 11.689, 22.119], [-5.204, 7.676, 22.126], [-4.016, 14.704, 22.141], [1.235, 6.014, 22.156], [-6.025, 10.691, 22.108], [-0.772, 2.0, 22.129], [0.446, 9.322, 22.081], [-1.574, 5.29, 22.172]]}, "structure_relaxed_in_r2scan": {"lattice_angstrom": [[4.013, 8.027, 0.0], [-8.027, 8.027, 0.0], [0.558, 4.93, 40.276]], "species": ["N", "N", "N", "N", "N", "N", "N", "N", "Nb", "N", "N", "Nb", "Nb", "Nb", "Nb", "Nb", "Nb", "Nb", "Nb", "Nb", "Nb", "Nb", "N", "Nb", "Nb", "Nb", "Nb", "Nb", "Nb", "Nb", "N", "N", "N", "N", "N", "N", "Nb", "N", "N", "N", "Ge", "Ge", "Ge", "Ge", "Ge", "Ge", "Ge", "Ge", "Ge", "Ge", "Ge", "Ge", "Ge", "Ge", "Ge", "Ge", "Ge", "Ge", "Ge", "Ge", "Ge", "Ge", "Ge", "Ge", "Ge", "Ge", "Ge", "Ge", "Ge", "Ge", "Ge", "Ge", "Ge", "Ge", "Ge", "Ge", "Ge", "Ge", "Ge", "Ge", "Ge", "Ge", "Ge", "Ge", "Ge", "Ge", "Ge", "Ge", "Ge", "Ge", "Ge", "Ge", "Ge", "Ge", "Ge", "Ge", "Ge", "Ge", "Ge", "Ge", "Ge", "Ge", "Ge", "Ge", "Ge", "Ge", "Ge", "Ge", "Ge", "Ge", "Ge", "Ge", "Ge", "Ge", "Ge", "Ge", "Ge", "Ge", "Ge", "Ge", "Ge", "Ge", "Ge", "Ge", "Ge", "Ge", "Ge", "Ge", "Ge", "Ge", "Ge", "Ge", "Ge", "Ge", "Ge", "Ge", "Ge", "Ge", "Ge", "Ge", "Ge", "Ge", "Ge", "Ge", "Ge", "Ge", "Ge", "Ge", "N", "N", "Nb", "N", "N", "N", "N", "N", "N", "N", "Nb", "Nb", "Nb", "Nb", "Nb", "Nb", "Nb", "N", "Nb", "Nb", "Nb", "Nb", "Nb", "Nb", "Nb", "Nb", "Nb", "Nb", "Nb", "N", "Nb", "N", "N", "N", "N", "N", "N", "N", "N", "N", "Nb", "Nb", "Nb", "Nb", "Nb", "Nb", "Nb", "Nb", "Nb", "Nb", "N", "N", "N", "N", "N", "N", "N", "N", "N", "N", "Nb", "Nb", "Nb", "Nb", "Nb", "Nb", "Nb", "Nb", "Nb", "Nb", "N", "N", "N", "N", "N", "N", "N", "N", "N", "N"], "cartesian_positions_angstrom": [[-0.808, 12.461, -16.069], [-2.789, 8.43, -16.188], [-5.615, 7.918, -16.167], [-4.4, 15.033, -16.168], [0.802, 6.036, -16.147], [0.003, 9.467, -16.087], [-6.397, 11.012, -16.118], [-3.627, 11.895, -16.02], [-0.313, 4.059, -16.212], [-1.263, 2.058, -16.106], [-2.009, 5.498, -16.11], [-2.872, 3.391, -16.09], [-3.987, 6.497, -16.212], [-2.537, 13.856, -16.032], [-4.473, 9.875, -16.242], [-0.809, 7.414, -16.045], [-1.933, 10.537, -16.063], [-7.472, 9.013, -15.954], [-5.41, 13.109, -15.909], [1.747, 8.091, -15.933], [-5.698, 7.603, -14.076], [-2.765, 8.71, -14.134], [-0.233, 4.145, -14.132], [-2.102, 5.292, -14.03], [-6.442, 10.8, -14.023], [-0.767, 12.584, -13.881], [0.669, 6.237, -13.904], [-0.97, 2.024, -13.872], [0.076, 9.457, -13.874], [-4.526, 14.727, -13.797], [-2.921, 3.306, -13.944], [-3.822, 6.673, -14.063], [-5.5, 12.805, -13.835], [-2.619, 13.714, -13.842], [-1.805, 10.633, -13.826], [-7.388, 8.712, -13.762], [-3.61, 11.756, -13.562], [-4.608, 9.717, -14.053], [-1.07, 7.502, -13.86], [1.816, 8.173, -13.644], [-0.032, 2.848, -11.346], [0.042, 5.4, -11.331], [-4.007, 5.024, -11.314], [-4.043, 13.635, -11.268], [-0.001, 10.434, -11.261], [-3.992, 10.884, -11.169], [-2.007, 5.866, -10.022], [-6.068, 10.181, -10.0], [-1.959, 13.934, -9.996], [-1.971, 2.099, -9.924], [-1.996, 10.132, -9.88], [1.971, 5.901, -9.87], [-5.994, 8.034, -8.68], [-2.065, 7.982, -8.65], [2.041, 8.024, -8.621], [-1.996, 4.015, -8.409], [-2.003, 12.069, -8.385], [1.995, 3.997, -8.369], [-0.007, 8.021, -7.205], [-7.998, 8.023, -7.173], [-4.032, 8.019, -7.161], [-4.002, 4.015, -7.023], [-0.01, 4.008, -7.005], [-4.014, 12.035, -7.011], [0.002, 1.972, -5.671], [-0.0, 6.056, -5.68], [-0.007, 9.997, -5.687], [-4.019, 6.044, -5.67], [-4.008, 9.998, -5.671], [-4.008, 14.074, -5.675], [-6.02, 6.02, -4.257], [-6.02, 10.033, -4.257], [2.007, 6.02, -4.257], [-2.007, 2.007, -4.257], [-2.007, 6.02, -4.257], [-2.007, 10.033, -4.257], [-6.02, 8.027, -2.838], [-6.02, 12.04, -2.838], [2.007, 8.027, -2.838], [-2.007, 4.013, -2.838], [-2.007, 8.027, -2.838], [-2.007, 12.04, -2.838], [-4.013, 4.013, -1.419], [-4.013, 8.027, -1.419], [-4.013, 12.04, -1.419], [-8.027, 8.027, -1.419], [0.0, 4.013, -1.419], [0.0, 8.027, -1.419], [-4.013, 6.02, 0.0], [-4.013, 10.033, 0.0], [-4.013, 14.047, 0.0], [0.0, 2.007, 0.0], [0.0, 6.02, 0.0], [0.0, 10.033, 0.0], [-2.007, 2.007, 1.419], [-2.007, 6.02, 1.419], [-2.007, 10.033, 1.419], [-6.02, 6.02, 1.419], [-6.02, 10.033, 1.419], [2.007, 6.02, 1.419], [-2.007, 4.013, 2.838], [-2.007, 8.027, 2.838], [-2.007, 12.04, 2.838], [-6.02, 8.027, 2.838], [-6.02, 12.04, 2.838], [2.007, 8.027, 2.838], [-8.027, 8.027, 4.257], [0.0, 4.013, 4.257], [0.0, 8.027, 4.257], [-4.013, 4.013, 4.257], [-4.013, 8.027, 4.257], [-4.013, 12.04, 4.257], [0.006, 2.032, 5.681], [-0.002, 5.997, 5.677], [-0.004, 10.05, 5.674], [-4.012, 6.006, 5.666], [-4.02, 10.05, 5.671], [-4.01, 14.027, 5.675], [-2.018, 10.065, 7.088], [-1.997, 14.011, 7.09], [-2.01, 2.047, 7.091], [-2.016, 5.985, 7.094], [2.007, 5.979, 7.097], [-6.012, 10.077, 7.114], [-2.01, 8.027, 8.432], [2.009, 8.029, 8.421], [-6.029, 8.02, 8.437], [-1.989, 12.036, 8.586], [-2.041, 4.017, 8.603], [-6.01, 12.05, 8.634], [0.005, 8.036, 9.795], [-4.019, 7.998, 9.81], [4.001, 8.02, 9.818], [-0.035, 4.011, 10.045], [-3.952, 12.085, 10.081], [-0.032, 12.018, 10.11], [0.03, 6.131, 11.301], [-4.015, 9.934, 11.311], [-0.038, 1.903, 11.333], [-4.058, 6.124, 11.412], [0.031, 9.872, 11.434], [-4.014, 14.205, 11.446], [-2.04, 9.156, 12.616], [-6.022, 9.631, 12.674], [-1.988, 6.422, 12.695], [-6.017, 7.01, 12.733], [1.964, 6.645, 12.759], [2.04, 9.195, 12.759], [0.153, 3.859, 14.974], [-4.985, 12.526, 15.344], [-2.408, 8.267, 15.012], [-1.436, 10.354, 15.474], [-4.248, 9.482, 15.327], [-0.544, 7.269, 15.252], [-3.397, 6.324, 15.33], [-2.678, 3.321, 15.186], [-2.22, 13.394, 15.48], [-7.152, 8.725, 15.323], [-1.423, 5.284, 15.195], [-6.261, 10.601, 15.284], [-1.073, 1.959, 15.287], [1.254, 5.809, 15.331], [-5.275, 7.506, 15.301], [0.403, 9.267, 15.464], [-3.914, 14.79, 15.46], [2.216, 7.876, 15.572], [-3.26, 11.335, 15.575], [-4.361, 4.444, 15.506], [0.238, 3.903, 17.323], [-0.603, 6.977, 17.351], [-5.238, 12.63, 17.493], [-4.092, 9.518, 17.52], [-2.568, 3.05, 17.374], [-1.563, 10.184, 17.676], [-2.06, 13.572, 17.635], [-3.529, 6.211, 17.484], [-7.175, 8.636, 17.507], [-0.772, 1.935, 17.546], [2.3, 7.97, 17.637], [-2.412, 8.16, 17.449], [0.369, 9.08, 17.556], [1.186, 5.972, 17.577], [-4.038, 14.56, 17.549], [-6.021, 10.58, 17.507], [-5.234, 7.603, 17.5], [-1.633, 5.07, 17.536], [-3.252, 11.63, 17.624], [-0.428, 12.144, 17.595], [-3.381, 11.416, 19.767], [-5.356, 7.396, 19.696], [-3.899, 14.746, 19.746], [-5.949, 10.75, 19.76], [-0.94, 1.726, 19.774], [0.388, 9.07, 19.782], [1.024, 5.715, 19.838], [-1.616, 5.042, 19.848], [-0.28, 12.423, 19.871], [-2.306, 8.386, 19.729], [-0.621, 7.064, 19.712], [-2.64, 3.05, 19.663], [-1.404, 10.444, 19.839], [-3.389, 6.408, 19.765], [-2.23, 13.336, 19.781], [-5.06, 12.821, 19.7], [-4.249, 9.361, 19.774], [-7.041, 8.768, 19.764], [2.16, 7.677, 19.796], [0.145, 3.695, 19.593], [-5.206, 12.562, 21.844], [-7.197, 8.586, 21.977], [2.157, 7.9, 21.924], [0.145, 3.907, 21.845], [-2.493, 3.215, 21.869], [-1.587, 10.24, 21.981], [-0.528, 7.218, 21.947], [-3.552, 6.216, 21.962], [-2.103, 13.572, 21.928], [-4.144, 9.565, 22.009], [-2.458, 8.186, 21.929], [-0.421, 12.168, 22.019], [-3.253, 11.647, 21.916], [-5.254, 7.599, 21.942], [-4.077, 14.549, 21.878], [1.171, 5.896, 22.041], [-6.112, 10.557, 21.959], [-0.845, 1.88, 22.008], [0.385, 9.29, 21.905], [-1.618, 5.25, 22.083]]}}], "notes_on_the_results": {"notes": ["the relaxation of cell 4 stopped before it had settled, so those values aren't a fully relaxed interface's", "at this strain the contact's ideal crystal is unstable, and distorts in the cell as it does in the bulk; the interface energy is rough, since a thin film needn't distort just as that bulk does, and each 0.03 eV an atom between them is worth about 0.3 J/m², or 18% of the interface energy", "at hole barriers under 0.02 eV the Fermi level is inside r²SCAN's own valence band, whose holes may hold the barrier up", "the search could add or remove atoms at the chemical potentials given, as if from a reservoir, and the interface energy includes what that gained; had the two crystals been their only source, with pure elements left over, the same cells would give 1.94 J/m², or less if those elements reacted in turn"]}, "run_times": ["structure search with the learned potential PET-MAD, 7 runs (109 to 228 atoms): 313 to 1,022 s each on 16 vCPUs (AMD EPYC, Intel Xeon).", "r²SCAN relaxation in our DFT code, 3 runs (172 to 185 atoms): 505 to 2,055 s each on 16 vCPUs (AMD EPYC, Intel Xeon).", "r²SCAN single point in our DFT code (185 atoms): 316 s on 60 vCPUs (AMD EPYC).", "r²SCAN single point in our DFT code (179 atoms): 243 s on 16 vCPUs (AMD EPYC).", "r²SCAN single point in our DFT code, 2 runs (172 to 228 atoms): 160 to 361 s each on 60 vCPUs (AMD EPYC).", "r²SCAN relaxation in our DFT code (228 atoms): 792 s on 60 vCPUs (AMD EPYC).", "relaxation of the strained bulk contact with the learned potential PET-MAD, 4 runs (2 atoms): 12 to 20 s each on 4 vCPUs (AMD EPYC, Intel Xeon).", "relaxations of a shaken bulk supercell with the learned potential PET-MAD, 4 runs (64 to 80 atoms): 47 to 91 s each on 16 vCPUs (AMD EPYC).", "r²SCAN relaxation of a bulk supercell of the contact in our DFT code, 4 runs (64 to 80 atoms): 41 to 278 s each on 16 vCPUs (AMD EPYC, Intel Xeon).", "r²SCAN single point of a bulk supercell of the contact in our DFT code, 8 runs (64 to 80 atoms): 10 to 155 s each on 16 vCPUs (AMD EPYC, Intel Xeon).", "r²SCAN single points of the bulk references in our DFT code (2 atoms): 8 s on 16 vCPUs (Intel Xeon)."]}